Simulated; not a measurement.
{"formula": "ZrNb2", "space_group": "P6_3/mmc", "property": "plasma frequency and Fermi velocity", "method": {"name": "r²SCAN", "program": "The DFT code and BoltzTraP2 26.3.1", "known_error": "In our tests on 28 metals, its plasma frequencies missed the measured ones by 13% in the median and were mostly too high, most of all in the magnets Fe and FeSn, at 1.7 and 2.6 times the measured."}, "notes": ["BoltzTraP2 interpolated the bands from 8976 irreducible k-points. The sums over the Fermi surface are at 300 K, without spin–orbit coupling. The plasma frequency is Drude's, unscreened. All electrons are taken to have one mean free path λ, which isn't calculated. Correlations that make electrons heavier are left out."], "structure": {"cell": {"a": 5.579, "c": 8.922}, "sites": [["Zr", "4f", "1/3", "2/3", 0.0634], ["Nb", "2a", 0, 0, 0], ["Nb", "6h", 0.8287, 0.6574, 0.25]], "relaxed_in": "r²SCAN", "starting_structure": "a calculated one from the Open Quantum Materials Database"}, "values": {"plasma_frequency_eV": 3.58, "rms_fermi_velocity_1e5_m_per_s": 2.68, "resistivity_times_mean_free_path_1e-16_ohm_m2": 11.2, "lowest_plasma_frequency_eV": 3.42, "highest_plasma_frequency_eV": 3.66, "resistivity_times_mean_free_path_along_best_axis_1e-16_ohm_m2": 10.7, "resistivity_times_mean_free_path_along_worst_axis_1e-16_ohm_m2": 12.3}, "ground_state": {"method": "r²SCAN", "program": "dft", "energy_above_hull_meV_per_atom": 26, "magnetic_order": "none"}, "notes_on_the_results": {"notes": ["The plasma frequency is 3.66 eV in the ab plane and 3.42 along c, with a root mean square of 3.58. On their own k-mesh, these sums have 1.37 states per eV and atom at the Fermi level.", "The resistivity times λ is 10.7 × 10⁻¹⁶ Ω m² in the ab plane and 12.3 along c, with a harmonic mean of 11.2."]}, "run_times": {"this_property": ["r²SCAN single point with band energies (12 atoms, 245 k-points, bands at 48 k-points): 17 s on 4 vCPUs (AMD EPYC).", "r²SCAN single point with band energies, 21 runs (12 atoms, 245 k-points): from 9 s (bands at 95 k-points) to 47 s (bands at 1,122 k-points) on 16 vCPUs (AMD EPYC), summing to 10 min.", "BoltzTraP2, band interpolation and Boltzmann transport, 5 runs (12 atoms, 13 bands): from 4 s (48 irreducible k-points) to 17 s (1,188 irreducible k-points) on 4 vCPUs, summing to 37 s.", "BoltzTraP2, band interpolation and Boltzmann transport, 2 runs (12 atoms, 13 bands): 72 s (3,328 irreducible k-points) and 11 min (8,976 irreducible k-points) on 32 vCPUs (AMD EPYC).", "Together these used 9.3 vCPU-hours."]}}